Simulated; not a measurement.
{"formula": "TaMnNi2", "space_group": "P4/mmm", "property": "magnetic moments under pressure", "method": {"name": "r²SCAN, from cells of slightly less and more volume with the shape and atoms relaxed, at 0 K", "program": "dft", "known_error": "In our tests of r²SCAN on three strongly magnetic metals, the net moment's fall with pressure was within 12% of the measured one in two of them, but three times too small in YFe₂, and in 29 crystals whose d ln m/d ln V was 1 or more, another meta-GGA found no magnetic order in half, and typically differed by a factor of two in the rest."}, "notes": ["The values leave out spin–orbit coupling.", "The remaining notes are on the crystal's structure and ground state.", "r²SCAN can give a metal moments that are too large, or that the real one lacks, and can choose the wrong order."], "structure": {"cell": {"a": 3.648, "c": 3.755}, "sites": [["Ta", "1a", 0, 0, 0], ["Mn", "1c", 0.5, 0.5, 0], ["Ni", "2e", 0, 0.5, 0.5]], "relaxed_in": "r²SCAN", "starting_structure": "a calculated one from the Alexandria database"}, "values": {"log_moment_slope_with_log_volume": 1.51, "hydrostatic_bulk_modulus_GPa": 200}, "ground_state": {"method": "r²SCAN", "program": "dft", "energy_above_hull_meV_per_atom": 101, "magnetic_order": "ferromagnetic"}, "notes_on_the_results": {"notes": ["With 2% less and more volume (steps of 0.02 in ln V), and the shape and atoms relaxed, in the same magnetic order, the pressure changes by +4.21 and −3.80 GPa, which is a bulk modulus of 200 GPa. Each 1% of volume changes a by 0.37% and c by 0.26%.", "The integral of the spin density's size, which is 0.97 μB per atom, changes by −2.96% when squeezed and by +3.08% when stretched, so d ln m/d ln V is 1.51. The net moment changes by −0.003 and +0.003 μB per formula unit."]}, "run_times": {"this_property": ["r²SCAN relaxation in a fixed cell, 7 runs (4 atoms, 4,056 k-points, spin-polarised, 1 step): 12 to 16 s each on 16 vCPUs (Intel Xeon), summing to 95 s."]}}